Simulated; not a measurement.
{"material": "amorphous Al₄₆Ti₂₄Mg₁₅Si₁₅ oxide", "family": "silicate glasses and oxynitrides", "design": {"base": "Al", "second": "Mg", "second_percent": 15, "third": "Ti", "third_percent": 24, "fourth": "Si", "fourth_percent": 15, "nitrogen": 0}, "nominal_atomic_percent": {"Al": 17.56, "Mg": 5.73, "O": 61.83, "Si": 5.73, "Ti": 9.16}, "method": "One cell of this glass, which learned potentials quenched from the melt and DFT then relaxed. One cell's values scatter about the glass's. Springs kept the hot anions from pairing. So fast a quench leaves more disorder than a real glass has, and the composition may really crystallise or unmix. VASP then calculated the cells in r²SCAN+rVV10 at one k-point, without spin. A cell counts as relaxed if no force is over 0.15 eV/Å. A learned potential proposes how the ions follow a strain or a field, and directions in which it slides are pinned. That can leave one cell's modulus a fifth too high. The moduli are Voigt's averages, an upper bound. Neighbours are counted within 1.32 times the cation's usual distance to its three nearest anions, and their means are over the cations. The mean bond length averages each kind of bond's median. The formation energy is from the elements' crystals and molecules, whose runs had their own cutoff and k-meshes, with no correction. The electrons' responses are plain r²SCAN's. The spectrum is of independent electrons on a finer mesh, with the empty bands raised by HSE06's shift. Tauc's line is fitted where α is 30,000 to 200,000 per cm, and no gap is given where it ends well below the cells' lowest transitions. The index is at 633 nm, from ε∞ in a finite field, with that spectrum's dispersion.", "check_against_measurements": {"summary": "Against measurements on dense films and bulk glasses of oxides and oxynitrides, this method's mean error, and its root-mean-square error in a change, were: density 1% low and 5% (45 cases); Young's modulus 18% low and 21% (29 cases); index 1% high and 3% (34 cases); dielectric constant κ 3% low and 37% (76 cases); Tauc gap 13% low and 23% (31 cases, and 1 with no value). Over amorphous materials of all sorts, they were 1% high and 2% for 50 bond lengths, and 1% high and 13% for 53 coordination numbers. No formation energy or thermal conductivity was compared.", "properties": {"density": {"bar": "met", "least_change_taken_as_resolved": "12%"}, "Young's modulus": {"bar": "missed, with an error in a change of 21% (23% among films), against a bar of 11% and 64% for predicting no change", "least_change_taken_as_resolved": "26%"}, "refractive index": {"bar": "missed, with an error in a change of 4.1% among films, against a bar of 3.5% and 19% for predicting no change", "least_change_taken_as_resolved": "7%"}, "dielectric constant κ": {"bar": "missed, with an error in a change of 37% (45% among films), against a bar of 15% and 90% for predicting no change", "least_change_taken_as_resolved": "45%"}, "Tauc gap": {"bar": "missed, with an error in a change of 23%, against a bar of 9% and 39% for predicting no change", "least_change_taken_as_resolved": "26%"}, "mean bond length": {"bar": "missed, with an error in a change of 2.7% among films, against a bar of 2% and 22% for predicting no change", "least_change_taken_as_resolved": "4%"}, "mean coordination number": {"bar": "missed, with an error in a change of 13% (15% among films), against a bar of 10% and 69% for predicting no change", "least_change_taken_as_resolved": "17%"}}}, "atoms_in_the_cell": {"Al": 16, "Mg": 6, "O": 60, "Si": 6, "Ti": 9}, "density_g_per_cm3": 3.336, "youngs_modulus_gpa": 132.176, "mean_coordination": 4.811, "mean_bond_length_angstrom": 1.869, "formation_energy_ev_per_atom": -3.153, "bulk_modulus_gpa": 93.796, "shear_modulus_gpa": 52.238, "failures": [], "structure_from_the_learned_potential": {"cubic_cell_side_angstrom": 10.195, "positions_angstrom": {"Al": [[4.418, 9.329, 7.775], [8.042, 9.677, 3.832], [2.929, 1.612, 8.993], [6.982, 2.081, 4.508], [0.51, 0.146, 7.91], [4.942, 6.913, 4.23], [5.825, 2.799, 8.24], [8.704, 6.476, 1.289], [9.866, 7.606, 7.208], [6.731, 5.18, 3.408], [3.419, 8.781, 0.075], [4.329, 4.259, 10.1], [2.764, 1.406, 6.017], [5.783, 7.294, 1.116], [0.575, 0.849, 4.085], [9.385, 2.572, 6.516]], "Mg": [[4.388, 9.52, 2.86], [9.676, 3.877, 4.084], [6.592, 7.319, 7.972], [4.363, 4.695, 5.96], [2.141, 8.599, 5.48], [0.567, 8.376, 2.408]], "O": [[6.258, 9.644, 3.448], [6.271, 1.51, 1.421], [7.511, 10.181, 9.438], [2.096, 0.339, 4.801], [2.633, 5.512, 6.687], [7.794, 8.08, 4.685], [8.348, 3.543, 7.727], [7.588, 5.007, 1.793], [5.824, 3.645, 6.719], [4.245, 3.588, 1.523], [3.635, 0.023, 9.209], [0.166, 2.228, 5.03], [8.104, 1.463, 3.234], [0.449, 4.251, 9.809], [8.425, 9.839, 1.611], [0.333, 6.358, 8.313], [6.058, 9.016, 6.959], [0.938, 1.496, 2.426], [0.388, 3.999, 6.804], [8.003, 5.978, 7.243], [2.842, 3.18, 5.765], [10.11, 7.323, 0.591], [5.918, 6.65, 2.79], [8.25, 5.378, 4.432], [9.848, 9.61, 3.805], [5.92, 5.662, 5.093], [8.784, 2.149, 0.699], [7.424, 0.459, 5.432], [3.622, 5.747, 4.054], [1.913, 5.869, 1.85], [6.247, 3.487, 3.484], [8.108, 3.16, 5.352], [5.104, 5.96, 7.605], [4.13, 2.877, 8.867], [5.566, 5.691, 0.274], [3.011, 5.261, 9.516], [4.378, 8.524, 4.61], [5.24, 1.514, 4.411], [1.263, 4.904, 4.428], [1.985, 1.884, 0.276], [8.294, 5.433, 9.797], [3.618, 1.06, 2.301], [8.473, 8.384, 8.072], [2.312, 7.597, 9.595], [4.815, 8.023, 9.087], [9.345, 6.968, 2.895], [9.986, 6.912, 5.605], [1.834, 1.347, 7.623], [4.457, 8.348, 1.402], [7.448, 7.602, 0.639], [0.08, 9.888, 9.545], [0.752, 8.957, 6.919], [3.303, 8.119, 7.041], [4.156, 0.438, 6.506], [2.092, 9.488, 1.332], [9.262, 0.999, 7.323], [1.795, 7.58, 3.783], [10.071, 4.001, 2.223], [6.327, 3.545, 9.758], [6.352, 1.278, 7.744]], "Si": [[7.863, 1.177, 1.625], [6.968, 4.813, 0.28], [1.732, 4.393, 5.965], [8.883, 6.942, 4.46], [2.129, 6.036, 3.476], [2.179, 0.883, 1.575]], "Ti": [[3.548, 6.633, 8.102], [1.425, 6.171, 0.043], [7.565, 0.039, 7.569], [5.058, 2.348, 2.484], [7.276, 4.699, 6.244], [0.207, 2.917, 0.979], [8.75, 9.047, 10.017], [5.602, 9.961, 5.225], [9.503, 4.836, 8.422]]}}, "structure_relaxed_by_dft": {"cubic_cell_side_angstrom": 10.208, "positions_angstrom": {"Al": [[4.423, 9.35, 7.79], [8.076, 9.691, 3.903], [2.934, 1.624, 8.996], [6.976, 2.077, 4.5], [0.522, 0.146, 7.896], [4.921, 6.923, 4.232], [5.828, 2.799, 8.246], [8.726, 6.474, 1.31], [9.906, 7.613, 7.22], [6.718, 5.187, 3.419], [3.422, 8.805, 0.08], [4.351, 4.293, 10.081], [2.79, 1.423, 6.02], [5.802, 7.315, 1.138], [0.593, 0.865, 4.086], [9.389, 2.566, 6.519]], "Mg": [[4.443, 9.572, 2.855], [9.664, 3.866, 4.077], [6.589, 7.312, 7.979], [4.36, 4.721, 6.002], [2.169, 8.629, 5.467], [0.556, 8.4, 2.422]], "O": [[6.305, 9.619, 3.477], [6.285, 1.507, 1.424], [7.528, 10.149, 9.447], [2.115, 0.359, 4.805], [2.614, 5.54, 6.688], [7.85, 8.093, 4.754], [8.364, 3.536, 7.743], [7.574, 5.015, 1.809], [5.82, 3.64, 6.719], [4.261, 3.614, 1.492], [3.641, 0.034, 9.22], [0.155, 2.233, 5.033], [8.11, 1.446, 3.236], [0.457, 4.244, 9.807], [8.472, 9.847, 1.577], [0.336, 6.369, 8.346], [6.064, 9.026, 6.982], [0.951, 1.515, 2.43], [0.376, 4.006, 6.81], [7.981, 5.948, 7.286], [2.846, 3.198, 5.78], [10.122, 7.346, 0.607], [5.912, 6.661, 2.805], [8.237, 5.375, 4.448], [9.874, 9.638, 3.812], [5.905, 5.679, 5.106], [8.807, 2.146, 0.699], [7.424, 0.465, 5.445], [3.607, 5.756, 4.046], [1.893, 5.871, 1.845], [6.242, 3.487, 3.498], [8.102, 3.144, 5.364], [5.087, 5.955, 7.631], [4.13, 2.895, 8.86], [5.579, 5.725, 0.269], [3.009, 5.28, 9.522], [4.37, 8.548, 4.609], [5.238, 1.481, 4.379], [1.248, 4.902, 4.421], [1.987, 1.891, 0.262], [8.337, 5.425, 9.839], [3.636, 1.073, 2.272], [8.495, 8.367, 8.073], [2.314, 7.616, 9.613], [4.801, 8.033, 9.084], [9.357, 6.966, 2.92], [9.999, 6.854, 5.648], [1.847, 1.347, 7.618], [4.482, 8.389, 1.398], [7.47, 7.601, 0.661], [0.101, 9.887, 9.529], [0.754, 8.972, 6.899], [3.302, 8.15, 7.047], [4.177, 0.45, 6.523], [2.087, 9.508, 1.328], [9.275, 0.998, 7.34], [1.771, 7.588, 3.789], [10.058, 4.017, 2.217], [6.319, 3.586, 9.746], [6.381, 1.28, 7.776]], "Si": [[7.882, 1.162, 1.623], [6.981, 4.835, 0.282], [1.723, 4.408, 5.963], [8.903, 6.928, 4.492], [2.108, 6.043, 3.473], [2.184, 0.895, 1.566]], "Ti": [[3.535, 6.665, 8.11], [1.425, 6.178, 0.033], [7.582, 0.023, 7.604], [5.06, 2.377, 2.459], [7.276, 4.691, 6.25], [0.211, 2.931, 0.978], [8.809, 9.027, 10.032], [5.613, 9.965, 5.245], [9.522, 4.831, 8.426]]}}, "run_times": ["melt and quench on the learned potential PET-MAD-S 1.6 (with VASP's single points, to correct its pressure), 6 runs (97 to 102 atoms): 2,627 to 8,475 s each on 4 vCPUs (AMD EPYC, Intel Xeon).", "r²SCAN+rVV10 relaxation in VASP, 6 runs (97 to 102 atoms): 273 to 610 s each on 16 vCPUs (AMD EPYC, Intel Xeon).", "r²SCAN response to a field in VASP, 4 runs (100 to 102 atoms): 796 to 1,456 s each on 16 vCPUs (AMD EPYC, Intel Xeon).", "r²SCAN+rVV10 force constants in VASP, 4 runs (100 to 102 atoms): 425 to 799 s each on 16 vCPUs (AMD EPYC, Intel Xeon).", "r²SCAN+rVV10 elastic constants in VASP, 6 runs (97 to 102 atoms): 762 to 1,099 s each on 16 vCPUs (AMD EPYC, Intel Xeon).", "HSE06 levels in VASP, 4 runs (100 to 102 atoms): 114 to 202 s each on 16 vCPUs (AMD EPYC, Intel Xeon).", "r²SCAN optical spectrum in VASP, 4 runs (100 to 102 atoms): 466 to 557 s each on 16 vCPUs (AMD EPYC, Intel Xeon)."]}